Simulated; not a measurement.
{"series": "Capture at the levels of Li_Ga–Si_Ga in wurtzite GaN", "what_changes": "the charge", "about": "These values are gathered from the members' own records, and the series may have further members that aren't given here. A pair of members is compared in the methods that have both. The methods disagree on it if two put it in opposite orders, each by more than any stated margin, and it's otherwise too close to tell if one is within that margin. Signs are counted likewise. A percentage is null where the mean size is within the margin. Agreement between methods doesn't show that they're right.", "quantities": [{"quantity": "the level above the valence band, in eV", "methods_and_checks": ["DFT, in supercells of 120 to 224 sites, with the screened hybrid HSE06, r²SCAN with 1/ε∞ of exact exchange (DD-r²SCAN), the middle-range hybrid HISS and plain r²SCAN. Each has its own band edges and its own curves, along the line between the two charges' minima. A small v is a vacancy. HSE06's levels passed their lab check, missing 55 measured ones, mostly in Si, Ge and GaN, by 0.13 eV on average (10% of the gap), while HISS's and r²SCAN's failed it. HSE06's differences within a host missed by 0.14 eV, nearly their own mean size, its only three in oxides were about 0.4 eV too shallow, and no gate oxide or silicon nitride was checked."], "members": [{"member": "(+1/0)", "note": "Its own record has further notes. It's outside the gap in r²SCAN.", "HSE06": 0.24, "DD-r²SCAN": 0.52, "HISS": 0.63, "r²SCAN": -0.05}, {"member": "(0/-1)", "note": "Its own record has further notes.", "HSE06": 0.8, "DD-r²SCAN": 1.09, "HISS": 1.23, "r²SCAN": 0.35}], "agreement": {"margin": 0.03, "all methods": {"on_each_pair's_order": {"disagree": 0}}, "DD-r²SCAN against HSE06": {"on_each_member's_sign": {"agree": 2, "disagree": 0}, "on_each_pair's_order": {"disagree": 0}, "mean_difference": 0.285, "mean_absolute_difference_as_percent_of_the_mean_size": 54.8, "mean_absolute_difference_in_changes_between_members_as_percent_of_their_mean_size": 1.8}, "HISS against HSE06": {"on_each_member's_sign": {"agree": 2, "disagree": 0}, "on_each_pair's_order": {"disagree": 0}, "mean_difference": 0.41, "mean_absolute_difference_as_percent_of_the_mean_size": 78.8, "mean_absolute_difference_in_changes_between_members_as_percent_of_their_mean_size": 7.1}, "r²SCAN against HSE06": {"on_each_pair's_order": {"disagree": 0}, "mean_difference": -0.37, "mean_absolute_difference_as_percent_of_the_mean_size": 71.2, "mean_absolute_difference_in_changes_between_members_as_percent_of_their_mean_size": 28.6}}}, {"quantity": "the mean of the two charges' relaxation energies, in eV", "methods_and_checks": ["DFT, in supercells of 120 to 224 sites, with the screened hybrid HSE06, r²SCAN with 1/ε∞ of exact exchange (DD-r²SCAN), the middle-range hybrid HISS and plain r²SCAN. Each has its own band edges and its own curves, along the line between the two charges' minima. A small v is a vacancy. These missed their lab check: 20 in HSE06, mostly in GaN, were too large by 0.17 eV on average (53% of their mean), as an offset and not a factor, though changes within a host were good to 28%."], "members": [{"member": "(+1/0)", "note": "Its own record has further notes. HSE06's, DD-r²SCAN's and r²SCAN's rest on an extended curve.", "HSE06": 0.57, "DD-r²SCAN": 0.66, "HISS": 0.82, "r²SCAN": 0.25}, {"member": "(0/-1)", "note": "Its own record has further notes. r²SCAN's rests on an extended curve.", "HSE06": 0.7, "DD-r²SCAN": 0.76, "HISS": 0.9, "r²SCAN": 0.46}], "agreement": {"margin": 0.03, "all methods": {"on_each_member's_sign": {"agree": 2, "disagree": 0}, "on_each_pair's_order": {"disagree": 0}}, "DD-r²SCAN against HSE06": {"on_each_member's_sign": {"agree": 2, "disagree": 0}, "on_each_pair's_order": {"disagree": 0}, "mean_difference": 0.075, "mean_absolute_difference_as_percent_of_the_mean_size": 11.8, "mean_absolute_difference_in_changes_between_members_as_percent_of_their_mean_size": 23.1}, "HISS against HSE06": {"on_each_member's_sign": {"agree": 2, "disagree": 0}, "on_each_pair's_order": {"disagree": 0}, "mean_difference": 0.225, "mean_absolute_difference_as_percent_of_the_mean_size": 35.4, "mean_absolute_difference_in_changes_between_members_as_percent_of_their_mean_size": 38.5}, "r²SCAN against HSE06": {"on_each_member's_sign": {"agree": 2, "disagree": 0}, "on_each_pair's_order": {"disagree": 0}, "mean_difference": -0.28, "mean_absolute_difference_as_percent_of_the_mean_size": 44.1, "mean_absolute_difference_in_changes_between_members_as_percent_of_their_mean_size": 61.5}}}, {"quantity": "the classical barrier to capturing an electron, in eV, where the level is in the gap and the curves give one under 2.5", "methods_and_checks": ["DFT, in supercells of 120 to 224 sites, with the screened hybrid HSE06, r²SCAN with 1/ε∞ of exact exchange (DD-r²SCAN), the middle-range hybrid HISS and plain r²SCAN. Each has its own band edges and its own curves, along the line between the two charges' minima. A small v is a vacancy. These missed their lab check: half of 16 in HSE06 were 0.12 to 2.3 eV where the measured activation energy is under 0.09, so a high one doesn't show that the real capture is slow."], "members": [{"member": "(+1/0)", "note": "Its own record has further notes. HSE06's is 1.9 to over 2.5, by where the extension begins. DD-r²SCAN's and HISS's rest on an extended curve. In HSE06 the range of the electron's barrier includes an extension from a point at which two orbitals seem to mix, which tends to be too high."}, {"member": "(0/-1)", "note": "Its own record has further notes."}]}, {"quantity": "the classical barrier to capturing a hole, in eV, where the level is in the gap and the curves give one under 2.5", "methods_and_checks": ["DFT, in supercells of 120 to 224 sites, with the screened hybrid HSE06, r²SCAN with 1/ε∞ of exact exchange (DD-r²SCAN), the middle-range hybrid HISS and plain r²SCAN. Each has its own band edges and its own curves, along the line between the two charges' minima. A small v is a vacancy. These missed their lab check: half of 16 in HSE06 were 0.12 to 2.3 eV where the measured activation energy is under 0.09, so a high one doesn't show that the real capture is slow."], "members": [{"member": "(+1/0)", "note": "Its own record has further notes. HSE06's and DD-r²SCAN's rest on an extended curve.", "HSE06": 0.04, "DD-r²SCAN": 0.0, "HISS": 0.01}, {"member": "(0/-1)", "note": "Its own record has further notes. HSE06's, HISS's and r²SCAN's rest on an extended curve.", "HSE06": 0.02, "HISS": 0.06, "r²SCAN": 0.0}], "agreement": {"margin": 0.03, "all methods": {"on_each_member's_sign": {"agree": 0, "disagree": 0, "too_close_to_tell": 2}, "on_each_pair's_order": {"agree": 0, "disagree": 0}}, "HISS against HSE06": {"on_each_member's_sign": {"agree": 0, "disagree": 0, "too_close_to_tell": 2}, "on_each_pair's_order": {"agree": 0, "disagree": 0}, "mean_difference": 0.005, "mean_absolute_difference_as_percent_of_the_mean_size": null, "mean_absolute_difference_in_changes_between_members_as_percent_of_their_mean_size": null}}}]}